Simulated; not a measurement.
{"step": "Ir(CH2CHCH2)(CO)3* → Ir(CH2CCH2)(CO)3* + H*", "covered_by": "CH2CHCH2*, 4 in the cell, or 2.2 a nm²", "face": "Ir(211)", "about": "Part of a network of reactions for the thermal atomic layer deposition of Ir on itself. The slab was cut from the crystal at rev-vdW-DF2's lattice (a = 3.859 Å), and is 8.5 Å thick, with its lowest 50% of atoms held. It has (111) terraces three atoms wide, between (100) steps. In rev-vdW-DF2's tests of this slab with Cl, CO and an adatom, a finer k-mesh than the energies' moved an energy of adsorption by up to 0.008 eV (0.4%), a wider cell (where the site was the same) by 0.009 eV (0.5%), and more held layers by 0.02 eV (1.2%), where the percentages are of those energies' mean size.", "method": "Plane-wave PAW DFT in our DFT code. rev-vdW-DF2 made the structures and vibrations, from starts that learned potentials proposed, and r²SCAN+rVV10, optB88-vdW and RPBE are single points on those structures. optB88-vdW is close kin to rev-vdW-DF2, so their agreement shows little. RPBE has no dispersion, so it binds large fragments too weakly, to the slab and to each other. A star marks what is adsorbed. Energies are electronic, with no zero-point energy unless they say so. PET-MAD ran with D3 dispersion. The slab is Ir120, with its lowest 60 atoms held, in a cell of 1.82 nm² by 25 Å, with a dipole correction. Its k-mesh is 2×2 shifted for structures and 2×2 shifted for energies, which are extrapolated from a Gaussian smearing of 0.2 eV. Each energy had a search for lower electronic states. rev-vdW-DF2's also tested for a magnet, and the other methods have spin only where it found one. In a bond or a structure the slab's atoms are marked (s) and the layer's (l), and z is from the slab's highest atom under the layer alone. Atoms count as bonded within 1.22 times the sum of their covalent radii plus 0.1 Å, and hollows of different stacking aren't told apart. Wavenumbers are with the slab held still, so by the reduced mass the stretch of a bond to one of its atoms is too low, by up to about half where that atom is much the lighter. The layer is held still too, so the stretch of a heavy atom's bond to one of its light atoms can be several times too low. The layer's copies are spectators, and whatever the equation names is added to them. Every structure has that same count, which stay whole on the slab but are arranged anew, and its energy is taken against the layer alone, as its own search arranged it, which needn't be the lowest way. What is added can squeeze the spectators into the rest of a small cell, which can cost more than on a wide face at this coverage. Only a metal atom that is added, bare or in a complex, may bond to spectators, and not if one of its ligands is their like. Any other bond to one counts as another species, and so as another step. Whether such a layer would form, or last at a process's temperature, isn't tested here. Each reactant and product is at its lowest found, in a cell of its own with the whole layer. But Ir(CH2CHCH2)(CO)3* was sought by landing the free molecule, so a lower form may lie behind a barrier. A path may pass through such a form, and the values still count from the given one.", "the_layer_alone_in_rev-vdW-DF2": {"copies_by_their_bonds": {"C to 1 Ir (×3)": 4}}, "search": "The learned potential PET-MAD began 18 scans and 40 guesses with the bonds half made, tried tops in 80 further arrangements of the spectators, and refined the lowest. DFT tried 3 of its lowest paths, and a lower one may exist. Moves between sites, of the spectators too, are taken to be faster than the step.", "known_errors": ["Against 15 barriers of small molecules on Ru, Rh, Ir and NiAl, derived from measurements (three are those of functionals that match molecular beams, one of them RPBE), the mean absolute error was 0.41 eV (46% of the mean size) in rev-vdW-DF2, 0.50 (55%) in r²SCAN+rVV10, 0.35 (39%) in optB88-vdW and 0.16 (18%) in RPBE. On average rev-vdW-DF2 put the 7 from the gas 0.56 eV (77%) too low, the 5 splittings on the surface 0.29 eV (31%) too low and the 3 recombinations 0.28 eV (22%) too high. In rev-vdW-DF2, 29 differences between them of over 0.2 eV (0.87 on average) were 58% off, and 86% had the right sign. So rev-vdW-DF2 missed our pass mark (0.2 eV and 25%, with differences under 50% off and 85% right in sign). RPBE met it. Trends between faces are barely tested. No measured case had a halogen, a precursor or a large ligand, or was on Mo or a silicide.", "In all 26 whole reactions that were checked against tabulated enthalpies (of metal halides, carbonyls and RuO₄), all four methods put the way from the gaseous precursor to the film too far uphill, by a mean 1.6 to 1.9 eV a molecule (47% to 57% of the mean size). Their spread doesn't show this error, and how it's shared among the steps is unknown.", "That check is of clean faces. Among spectators only two values were checked, water's binding among O on Ru and CO's barrier to burning among O on Rh (with 0.44 of a layer, against the measured 0.5), and the mean absolute error was 0.18 eV (20% of the mean size) in rev-vdW-DF2, 0.33 (37%) in r²SCAN+rVV10, 0.18 (21%) in optB88-vdW and 0.27 (30%) in RPBE. These are too few for a pass.", "A lower arrangement may exist. A fragment that is no step's reactant has seldom had such a start.", "Of 161 random states and tops on covered faces, a search twice as long from another seed found one lower by over 0.1 eV for 29 (18%), by 1.12 eV at most, and only a higher one for 25. It found one for 1 of the 2 that had none.", "In 14 random cases with no spin in the narrower cells, VASP's r²SCAN+rVV10 gave the saddles' heights over their two ends within 0.008 eV of this program's on average (1.0% of their mean size), and 0.04 eV at worst."], "outcome": "The top is a saddle that was converged on DFT's forces, with a negative curvature along its mode. DFT relaxations from its two sides gave the structures before and after it. Those could stop at 0.05 eV/Å, so either may be a shelf and no true minimum.", "top_above_the_reactants_eV": {"covered": {"rev-vdW-DF2": 0.3, "r²SCAN+rVV10": 0.19, "optB88-vdW": 0.42, "RPBE": 0.85, "range": "0.66 eV, 150% of their mean size (0.23 eV without RPBE)"}, "clean": {"rev-vdW-DF2": 0.62, "r²SCAN+rVV10": 0.58, "optB88-vdW": 0.64, "RPBE": 0.53}}, "top_above_the_free_molecule_eV": {"covered": {"rev-vdW-DF2": -3.11, "r²SCAN+rVV10": -3.76, "optB88-vdW": -2.97, "RPBE": 0.13, "range": "3.89 eV, 156% of their mean size (0.79 eV without RPBE)", "signs": "differ, but only by RPBE's"}, "clean": {"rev-vdW-DF2": -3.94, "r²SCAN+rVV10": -4.69, "optB88-vdW": -3.78, "RPBE": -1.67}}, "rise_of_the_top_from_the_clean_face_eV": {"rev-vdW-DF2": 0.83, "r²SCAN+rVV10": 0.93, "optB88-vdW": 0.81, "RPBE": 1.8, "range": "0.99 eV, 91% of their mean size (0.12 eV without RPBE)", "signs": "agree"}, "entrance": "PET-MAD pressed the molecule through the layer onto the slab and lifted it off in several ways, and DFT relaxed only the highest point of the lowest one or two, with the height of its centre held and springs that keep its bonds from stretching far, which can raise it. A point whose layer then moved by over 0.8 Å is passed over, so the easiest way in may be lower. It lay 4.9 Å from the slab, and at -0.26 eV against the free molecule in rev-vdW-DF2. So no clear barrier over the gas was seen, but the potential may hide one further in. The layer moved by up to 0.5 Å in that relaxation, so a point further in may lie higher.", "rates": {"about": "By transition-state theory, at kT/h over the highest in free energy of the top and the two sides, with no tunnelling, diffusion or count of equivalent paths. Where two fragments meet, a constant is per site, and is to be multiplied by both coverages. The adsorbate's atoms vibrate harmonically on a rigid slab, with imaginary modes and those under 50 cm⁻¹ raised to that, which understates the entropy of what is loosely bound. They leave out the layer's own vibrations and the entropy of its arrangements. The products apart have no energy here, so no rise to them is counted.", "°C": [200, 300, 400], "forward": {"rev-vdW-DF2_zero_point_change_to_the_top_eV": -0.13, "rev-vdW-DF2_prefactor_over_the_top_at_300_°C_per_s": "6.4e+11", "log10_rate_constant_per_s": {"rev-vdW-DF2": [10.0, 10.4, 10.6], "r²SCAN+rVV10": [11.2, 11.4, 11.5], "optB88-vdW": [8.7, 9.3, 9.7], "RPBE": [4.2, 5.5, 6.5], "range": [7.0, 5.9, 5.0], "range_without_RPBE": [2.5, 2.1, 1.8]}}, "from_the_gas": {"about": "Of an ideal gas that is trapped at every collision, and then either leaves or takes this step, on 15 sites a nm². It assumes a free way to where the path begins, which may be a ready hole in the layer, so the real chance may be orders of magnitude lower.", "collisions_per_site_and_s_at_10_Pa": [4500.0, 4100.0, 3800.0], "log10_chance_per_collision_if_the_way_in_is_free": {"rev-vdW-DF2": [0.0, 0.0, 0.0], "r²SCAN+rVV10": [0.0, 0.0, 0.0], "optB88-vdW": [0.0, 0.0, 0.0], "RPBE": [-8.1, -8.0, -7.9], "range": [8.1, 8.0, 7.9], "range_without_RPBE": [0.0, 0.0, 0.0]}}}, "in_rev-vdW-DF2": {"apart": {"Ir(CH2CHCH2)(CO)3*": "Ir to 3 Ir; C to 1 Ir (×4)"}, "along_the_path": {"before": {"eV_against_the_top_on_the_structures_mesh": -0.11, "parting_C5–H6_Å": 1.17, "bonded": "Ir to 4 Ir; C to 1 Ir (×4); C to 2 Ir; H to 1 Ir"}, "top": {"eV_against_the_top_on_the_structures_mesh": 0.0, "parting_C5–H6_Å": 1.49, "bonded": "Ir to 4 Ir; C to 1 Ir (×3); C to 2 Ir (×2); H to 1 Ir"}, "after": {"eV_against_the_top_on_the_structures_mesh": -0.38, "parting_C5–H6_Å": 2.64, "bonded": "Ir to 4 Ir; C to 1 Ir (×3); C to 2 Ir (×2); H to 2 Ir"}}, "at_the_top": {"bonds_to_the_slab_Å": {"Ir1–Ir(s)": [2.57, 2.78, 2.79, 2.92], "C2–Ir(s)": [2.15], "C5–Ir(s)": [2.11, 2.14], "H6–Ir(s)": [1.66], "C10–Ir(s)": [1.96], "C12–Ir(s)": [2.06, 2.44], "C14–Ir(s)": [1.93]}, "own_bonds_Å": {"C2–C5": 1.44, "Ir1–C7": 2.15, "C5–C7": 1.47, "Ir1–C10": 2.08, "C10–O11": 1.19, "Ir1–C12": 2.12, "C12–O13": 1.21, "Ir1–C14": 2.23, "C14–O15": 1.19}, "bader_charge_e": -0.86, "bader_charges_e": {"Ir1": 0.39, "C2": -0.1, "C5": -0.2, "C7": -0.11, "C10": 0.8, "O11": -1.09, "C12": 0.65, "O13": -1.08, "C14": 0.8, "O15": -1.11}, "work_function_eV": {"the_layer_alone": 4.33, "with_it": 4.63}, "wavenumbers_cm-1": "684i 51 92 97 107 128 140 164 190 199 231 269 285 292 329 399 404 417 424 433 440 455 475 479 504 569 611 728 788 919 955 1000 1073 1157 1276 1382 1422 1597 1773 1787 1921 2925 2996 3052 3083", "to_the_nearest_spectators_Å": ["O11–H(l) 2.53", "O13–H(l) 2.56", "C2–H(l) 2.57"], "structure_Å": "Ir1 0.00 0.00 0.97; C2 -3.51 0.10 2.04; H3 -4.59 0.27 1.98; H4 -3.19 -0.59 2.82; C5 -2.62 1.17 1.67; H6 -3.39 2.44 1.67; C7 -1.25 1.23 2.21; H8 -1.14 0.76 3.20; H9 -0.85 2.25 2.21; C10 1.64 -1.25 1.25; O11 1.91 -1.82 2.25; C12 -1.14 -1.71 1.47; O13 -1.26 -2.10 2.61; C14 1.36 1.72 1.37; O15 1.65 2.04 2.47; Ir(s) -0.29 0.16 -1.57; Ir(s) 1.60 1.93 -0.53; Ir(s) 2.15 -0.84 -0.60; Ir(s) -2.63 -0.32 0.13; Ir(s) -3.12 2.41 0.03; Ir(s) -1.88 -2.92 -0.02; H(l) 3.55 0.08 2.59; H(l) -0.79 -4.61 2.44; H(l) -4.18 -2.38 1.96"}}, "doubts": ["Some of these results are doubtful; see the notes after them."], "notes_on_the_results": {"doubts": ["On PET-MAD 13 of 56 starts of Ir(CH2CHCH2)(CO)3* broke up, so it may split where it reaches the slab, as most of those starts put it in a ready hole in the layer. Its state is only the lowest that stayed whole.", "In rev-vdW-DF2 2 of 6 starts of Ir(CH2CHCH2)(CO)3* on the clean face didn't stay as they were. The lowest of those became Ir(CH2CHCH2)(CO)* + 2 CO*, 1.50 eV below the given state, which may be short-lived.", "On PET-MAD 45 of 112 starts of Ir(CH2CHCH2)(CO)3* on the clean face broke up, so it may split as it lands. Its state is only the lowest that stayed whole."]}, "run_times": ["a search for a fragment's layers with the learned potential PET-MAD (216 atoms): 9,432 s on 16 vCPUs (Intel Xeon).", "anneals by molecular dynamics, and relaxations with a learned potential, and not DFT (152 atoms): 56 s on one shared H100.", "relaxations with a learned potential, and not DFT (152 atoms): 1 s on one shared H100.", "rev-vdW-DF2 relaxation of a slab in our DFT code, 4 runs (152 atoms): 347 to 2,165 s each on 16 vCPUs (AMD EPYC, Intel Xeon).", "rev-vdW-DF2 single point on a slab in our DFT code, with a search for lower electronic states, 4 runs (152 to 167 atoms): 69 to 587 s each on 16 vCPUs (AMD EPYC).", "a search for a fragment's poses with the learned potential PET-MAD (135 atoms): 3,996 s on 16 vCPUs (Intel Xeon).", "a search for a step's saddles with the learned potential PET-MAD, 2 runs (135 to 167 atoms): 2,088 to 2,659 s each on 16 vCPUs (AMD EPYC).", "a search for a fragment's poses among spectators with the learned potential PET-MAD (167 atoms): 2,442 s on 16 vCPUs (AMD EPYC).", "rev-vdW-DF2 search for a saddle and its ends in our DFT code, with the learned potential PET-MAD choosing the steps (167 atoms): 9,843 s on 16 vCPUs (Intel Xeon).", "r²SCAN+rVV10 single point on a slab in our DFT code, with a search for lower electronic states, 2 runs (152 to 167 atoms): 386 to 1,086 s each on 16 vCPUs (Intel Xeon).", "optB88-vdW single point on a slab in our DFT code, with a search for lower electronic states, 2 runs (152 to 167 atoms): 209 to 250 s each on 16 vCPUs (Intel Xeon).", "RPBE single point on a slab in our DFT code, with a search for lower electronic states, 2 runs (152 to 167 atoms): 81 to 87 s each on 16 vCPUs (AMD EPYC, Intel Xeon).", "rev-vdW-DF2 force constants of an adsorbate by finite differences in our DFT code, 3 runs (167 atoms): 1,730 to 2,105 s each on 16 vCPUs (Intel Xeon)."]}